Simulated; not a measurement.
{"material": "amorphous Y₂₆Zr₂₆La₂₅Hf₂₃ oxide", "family": "amorphous high-κ oxides", "design": {"base": "Zr", "second": "Hf", "second_percent": 23, "third": "La", "third_percent": 25, "fourth": "Y", "fourth_percent": 26, "nitrogen": 0}, "nominal_atomic_percent": {"Hf": 8.38, "La": 9.11, "O": 63.57, "Y": 9.47, "Zr": 9.47}, "method": "The learned potential PET-MAD-S 1.6 cooled 6 melts of about 97 atoms (starting temperature 4300 to 4500 K) at 95 to 300 K/ps, with its pressure corrected to DFT's, to 45% of their starting temperature, and then to 300 K in a few ps. r²SCAN+rVV10 then relaxed each glass's atoms and volume at 0 K. Springs kept the hot anions from pairing. So fast a quench leaves more disorder than a real glass has, and the composition may really crystallise or unmix. VASP then calculated the cells in r²SCAN+rVV10 at one k-point, without spin. A cell counts as relaxed if no force is over 0.15 eV/Å. A learned potential proposes how the ions follow a strain or a field, and directions in which it slides are pinned. That can leave one cell's modulus a fifth too high. The moduli are Voigt's averages, an upper bound. Neighbours are counted within 1.32 times the cation's usual distance to its three nearest anions, and their means are over the cations. The mean bond length averages each kind of bond's median. The formation energy is from the elements' crystals and molecules, whose runs had their own cutoff and k-meshes, with no correction. The electrons' responses are plain r²SCAN's. The spectrum is of independent electrons on a finer mesh, with the empty bands raised by HSE06's shift. Tauc's line is fitted where α is 30,000 to 200,000 per cm, and no gap is given where it ends well below the cells' lowest transitions. The index is at 633 nm, from ε∞ in a finite field, with that spectrum's dispersion.", "check_against_measurements": {"summary": "Against measurements on dense films and bulk glasses of oxides and oxynitrides, this method's mean error, and its root-mean-square error in a change, were: density 1% low and 5% (45 cases); Young's modulus 18% low and 21% (29 cases); index 1% high and 3% (34 cases); dielectric constant κ 3% low and 37% (76 cases); Tauc gap 13% low and 23% (31 cases, and 1 with no value). Over amorphous materials of all sorts, they were 1% high and 2% for 50 bond lengths, and 1% high and 13% for 53 coordination numbers. No formation energy or thermal conductivity was compared.", "properties": {"density": {"bar": "met", "least_change_taken_as_resolved": "12%"}, "Young's modulus": {"bar": "missed, with an error in a change of 21% (23% among films), against a bar of 11% and 64% for predicting no change", "least_change_taken_as_resolved": "26%"}, "refractive index": {"bar": "missed, with an error in a change of 4.1% among films, against a bar of 3.5% and 19% for predicting no change", "least_change_taken_as_resolved": "7%"}, "dielectric constant κ": {"bar": "missed, with an error in a change of 37% (45% among films), against a bar of 15% and 90% for predicting no change", "least_change_taken_as_resolved": "57%"}, "Tauc gap": {"bar": "missed, with an error in a change of 23%, against a bar of 9% and 39% for predicting no change", "least_change_taken_as_resolved": "26%"}, "mean bond length": {"bar": "missed, with an error in a change of 2.7% among films, against a bar of 2% and 22% for predicting no change", "least_change_taken_as_resolved": "4%"}, "mean coordination number": {"bar": "missed, with an error in a change of 13% (15% among films), against a bar of 10% and 69% for predicting no change", "least_change_taken_as_resolved": "17%"}}}, "density_g_per_cm3": {"mean": 6.462, "standard_error": 0.088, "cells": 6}, "youngs_modulus_gpa": {"mean": 110.018, "standard_error": 4.269, "cells": 6}, "refractive_index": {"mean": 2.06, "standard_error": 0.014, "cells": 4}, "static_dielectric_constant": {"mean": 21.427, "standard_error": 0.822, "cells": 4}, "tauc_gap_ev": {"mean": 5.235, "standard_error": 0.053, "cells": 4}, "mean_coordination": {"mean": 6.453, "standard_error": 0.082, "cells": 6}, "mean_bond_length_angstrom": {"mean": 2.263, "standard_error": 0.006, "cells": 6}, "formation_energy_ev_per_atom": {"mean": -3.758, "standard_error": 0.007, "cells": 6}, "reuss_lower_bound_on_youngs_modulus_gpa": 98.03, "neighbours": {"Hf": {"O": {"number": 6.061, "median_distance_angstrom": 2.086}}, "La": {"O": {"number": 7.113, "median_distance_angstrom": 2.489}}, "O": {"Hf": {"number": 0.803, "median_distance_angstrom": 2.086}, "La": {"number": 1.019, "median_distance_angstrom": 2.489}, "Y": {"number": 0.992, "median_distance_angstrom": 2.31}, "Zr": {"number": 0.884, "median_distance_angstrom": 2.11}}, "Y": {"O": {"number": 6.673, "median_distance_angstrom": 2.31}}, "Zr": {"O": {"number": 5.945, "median_distance_angstrom": 2.11}}}, "spectrum": {"note": "Near and below the gap it includes the defect states that so fast a quench leaves.", "photon_energy_ev": [4.2, 4.7, 5.2, 5.7, 6.2, 6.7, 7.2, 7.7, 8.2], "epsilon_2": [0.0, 0.0, 0.022, 0.323, 1.181, 2.633, 4.109, 4.86, 5.104]}, "notes_on_the_results": {"remarks": ["2 of the 6 melts showed Bragg peaks at first, and ended amorphous only when cooled again, faster.", "HSE06's highest filled and lowest empty levels at Γ, which may be a defect's, lie 5.15, 5.16, 4.91, 5.15 eV apart in the cells. It puts the six levels on each side of the gap 1.11 eV further apart, on average, than r²SCAN does.", "Tauc's line is fitted to the cells' mean r²SCAN spectrum of independent electrons, raised by that much, where α is 30,000 to 200,000 cm⁻¹. α first reaches 10,000 cm⁻¹ at 5.40 eV and 100,000 cm⁻¹ at 6.10 eV.", "The cells' own indices are 2.080, 2.034, 2.088, 2.038, and those cells' mean density is 6.378 g/cm³."]}, "run_times": ["melt and quench on the learned potential PET-MAD-S 1.6 (with VASP's single points, to correct its pressure), 6 runs (96 to 99 atoms): 7,397 to 14,167 s each on 4 vCPUs (AMD EPYC).", "r²SCAN+rVV10 relaxation in VASP, 6 runs (96 to 99 atoms): 425 to 1,231 s each on 16 vCPUs (AMD EPYC, Intel Xeon).", "r²SCAN response to a field in VASP, 4 runs (96 to 99 atoms): 2,444 to 4,095 s each on 16 vCPUs (AMD EPYC).", "r²SCAN+rVV10 force constants in VASP, 4 runs (96 to 99 atoms): 714 to 1,857 s each on 16 vCPUs (AMD EPYC, Intel Xeon).", "r²SCAN+rVV10 elastic constants in VASP, 6 runs (96 to 99 atoms): 1,288 to 3,634 s each on 16 vCPUs (AMD EPYC, Intel Xeon).", "HSE06 levels in VASP, 4 runs (96 to 99 atoms): 315 to 527 s each on 16 vCPUs (AMD EPYC, Intel Xeon).", "r²SCAN optical spectrum in VASP, 4 runs (96 to 99 atoms): 710 to 2,157 s each on 16 vCPUs (AMD EPYC, Intel Xeon)."]}